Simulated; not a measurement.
{"formula": "Ta3N5", "space_group": "Cmcm", "property": "point defect", "of": {"defect": "interstitial N"}, "method": {"name": "DD-RSH-CAM supercell at one k-point, with the atoms relaxed from where r²SCAN left them after a search in PBEsol, and corrected for its size, with r²SCAN's changes of energy in a larger supercell of 160 atoms", "program": "VASP 6.6.1, with our DFT code for the band gap and the permittivities, and pydefect 0.10.1 for the correction", "known_error": "This sort of defect wasn't checked systematically, but donors' levels deeper than 0.1 eV were 0.4 eV from measured ones on average, and anion vacancies' 0.2 eV; those tests had no larger supercell and no relaxation in the hybrid."}, "notes": ["Charges from +1 to −3 were calculated, in a supercell of 80 atoms whose images lie 10.3 Å apart. There, at one mean-value k-point, away from Γ, VASP relaxed 30 defect structures with PBEsol, and then, with r²SCAN, the best at each charge that the defect held. A relaxation stops, often at its first step in the second functional, once it is predicted to gain under 4 meV more in the first or 8 meV in the second, and that gain is counted. One that runs out of steps may have up to 50 meV left. The size correction (after Kumagai and Oba) uses a static permittivity of 33 to 56 by axis.", "Each charge's spin was chosen in PBEsol, at a k-point that splits degenerate levels, so a higher one may be the true one. Only its likeliest places were calculated, so a lower one may have been missed. Only the nearest neighbours are listed, so longer bonds may be left out.", "The remaining notes are on the crystal's structure and ground state.", "The gap in r²SCAN is typically 20 to 30% too narrow, by our tests."], "caution": "Some of these results are doubtful; see the notes after them.", "values": {"host_band_gap_eV": 2.35, "stable_charges": null, "transition_levels": [{"charges": "+1/0", "above_valence_band_eV": 1.28, "below_conduction_band_eV": 1.07}, {"charges": "0/-1", "above_valence_band_eV": 2.14, "below_conduction_band_eV": 0.22}], "capture_of_a_carrier": {"charge_before": 0, "captures": "hole", "zero_phonon_line_eV": 1.28, "relaxation_energy_eV": 1.14, "mean_phonon_energy_meV": 66, "huang_rhys_factor": 17.2, "classical_barrier_to_nonradiative_capture_eV": 0.0, "emission_peak_if_radiative_eV": null, "emission_width_at_300_K_eV": null}}, "structure": {"cell": {"a": 3.873, "b": 10.26, "c": 10.296}, "sites": [["Ta", "4c", 0, 0.1968, 0.25], ["Ta", "8f", 0, 0.1334, 0.56], ["N", "4c", 0, 0.7631, 0.25], ["N", "8f", 0, 0.047, 0.1188], ["N", "8f", 0, 0.3079, 0.0741]], "relaxed_in": "r²SCAN", "starting_structure": "a measured one from the Crystallography Open Database"}, "ground_state": {"method": "r²SCAN", "program": "our DFT code", "energy_above_hull_meV_per_atom": 0, "magnetic_order": "none"}, "notes_on_the_results": {"notes": ["VASP then relaxed the perfect cell and six of the defect's structures in DD-RSH-CAM, on the same lattice. The perfect cell's atoms moved by up to 0.01 Å, which gained 0.04 eV, and the defect's structures were given the same moves beforehand. The valence-band top is the perfect cell's highest level, moved by r²SCAN's step from its k-point to the true top. The gap of 2.35 eV is DD-RSH-CAM's by our DFT code on r²SCAN's structure, plus the 0.01 eV by which relaxing widened it at the cell's k-point. These values leave out spin–orbit coupling, which hardly changes the ground state's gap. DD-RSH-CAM's share of exact exchange falls from 100% at short range to 11% at long range, which is the inverse of the crystal's electronic permittivity, and is half way between at 0.3 Å. Where a band edge is made of d levels whose shell isn't full, DD-RSH-CAM's gap can be far too wide: by 1 to 3 eV in the monoxides from MnO to NiO (Liu et al., 2020, J. Phys.: Condens. Matter 32, 015502). In our tests it is 0.7 eV too wide in TiO₂, whose shell is empty, and in LiCoO₂, whose cobalt has no moment, it is 6.5 eV where HSE06 gives 4.2.", "The study in r²SCAN has these doubts. A separate search, for the crystal's doping limits, found this defect lower in the first supercell, with a formation energy at the valence-band top of 1.20 eV at a charge of +3. So which charges are stable isn't settled, nor is any level or energy that this undercuts. The hybrid started only from its structures, so a level beside a charge of +3 isn't settled here either.", "With r²SCAN, VASP also relaxed the states that are stable or nearly so in a larger supercell, of 160 atoms whose images lie 12.9 Å apart, and corrected them likewise. That changed their energies by −0.05 eV at +1, −0.04 eV at 0, 0.00 eV at −1, +0.05 eV at −2 and +0.03 eV at −3. DD-RSH-CAM wasn't run in that cell, and its energies at those charges are given the same changes.", "As the Fermi level rises through the gap, the defect's charge seems to go from +1 to 0, then −1. (+1/0) lies 1.28 eV above the valence-band top and 1.07 eV below the conduction-band bottom. (0/−1) lies 2.14 eV above the valence-band top and 0.22 eV below the conduction-band bottom.", "Counting from the valence-band top, the study from r²SCAN's energies, in HSE06's gap of 2.2 eV, has (+1/0) at 1.02 eV; (0/−1) at 2.14 eV; (−1/−3) at 2.16 eV. That puts (+1/0) 1.21 eV, (0/−1) 0.09 eV and (−1/−3) 0.07 eV below HSE06's conduction-band bottom.", "At a charge of −1, it has 1 N at 1.48 Å. At a charge of 0, with one unpaired electron and 68% of the atoms' spin on two N, it has 1 N at 1.36 Å. At a charge of +1, it has 1 N at 1.25 Å.", "At a charge of −3 it can rearrange, but the best such structure that was found misses being stable by 0.15 eV where it comes nearest: it has 2 Ta at 1.89 Å, and one N atom has moved 0.7 Å away from it.", "The defect's own relaxation in DD-RSH-CAM gained 0.04 eV at +1, 0.06 eV at 0, 0.04 eV at −1, 0.01 eV at −2 and 0.02 eV at −3.", "At a charge of 0 the defect can capture a hole from the valence-band top, which frees 1.28 eV. The atoms then move, by 3.6 amu^½ Å in mass-weighted distance, and give 1.14 eV to phonons, so the emission peaks at 0.14 eV. Of that relaxation, 0.14 eV is the correction for the cell's size, mostly for the ions' polarisation beyond it. The motion and its forces are only those within the cell. By the forces that set off that motion, the phonons' mean energy is 66 meV, and so the Huang–Rhys factor is 17. That makes the band 0.65 eV wide at half its height in the cold, and 0.70 eV at 300 K. The two states' parabolas cross 0.00 eV up, which is the classical barrier to capture without light. Any error in DD-RSH-CAM's gap passes into these energies. Stiff modes rule the phonons' mean energy, so the Huang–Rhys factor is a lower bound. By these energies so much of what the capture frees goes to phonons that it would hardly give light, so its peak and width are only for information. This hybrid's light wasn't checked against measurement."]}, "run_times": {"this_property": ["Our DFT code, r²SCAN DFPT permittivity and Born charges with their ground state (16 atoms, 80 k-points, further k-points of its own for the field's response): 34 s on 16 vCPUs (Intel Xeon).", "Our DFT code, RPA@r²SCAN dielectric matrix at one q-point with its ground state (16 atoms, 3 k-points, 853 empty bands, 150 eV screening cutoff): 14 s on 16 vCPUs (AMD EPYC).", "Our DFT code, DD-RSH-CAM single point (16 atoms, 81 k-points): 90 s on 16 vCPUs (Intel Xeon).", "Our DFT code, DD-RSH-CAM's screened stand-in single point with band energies (16 atoms, 81 k-points, bands at 10 k-points): 2.2 min on 16 vCPUs (AMD EPYC).", "Our DFT code, r²SCAN single point (16 atoms, 48 k-points): 7 s on 4 vCPUs (AMD EPYC).", "Our DFT code, HSE06 single point with band energies (16 atoms, 81 k-points, bands at 10 k-points): 2.4 min on 16 vCPUs (AMD EPYC).", "Our DFT code, r²SCAN single point with band energies (16 atoms, 96 k-points, bands at 4 k-points): 10 s on 4 vCPUs (AMD EPYC).", "Our DFT code, r²SCAN DFPT Γ-point phonons, permittivity and Born charges with their ground state (16 atoms, 80 k-points, further k-points of its own for the field's response): 58 s on 16 vCPUs (Intel Xeon).", "pydefect, finite-size charge corrections, 49 runs: 2 to 6 s each on 4 vCPUs (AMD EPYC), summing to 2.0 min.", "Its runs, timed or not, include those on the perfect crystal, and the semilocal search for the defect's structures."]}}